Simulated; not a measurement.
{"formula": "Er2Be2GeO7", "space_group": "P-42_1m", "property": "lattice thermal conductivity", "of": {"temperature_K": 300}, "method": {"name": "the phonons' Boltzmann equation with three-phonon, four-phonon and isotope scattering, and wave-like tunnelling between branches, on forces from r²SCAN", "program": "Our DFT code, phono3py 4.13 and FourPhonon 1.3, with our own scripts for the force constants", "known_error": "In our test of r²SCAN near 300 K on 44 crystals that are bonded in three dimensions, it lay typically 13% above single crystals' measured values and 50% above polycrystals', and one in ten was off by a factor of 2."}, "notes": ["The conductivity is a mean over directions, for the perfect lattice as it is at 0 K, whether or not that survives to this temperature.", "The force constants were fitted to the forces in 58 randomly displaced supercells, with Born charges found by perturbation theory in our DFT code with r²SCAN.", "The strongest bonds set the cubic forces' share, which says little of a loosely held atom.", "The carriers' medians are weighted by the heat that each mode carries, and that of the free path needn't be the product of the other two. These medians follow whichever modes still carry the heat, so more scattering can raise them.", "Branches are counted from the lowest at each wavevector.", "The phonons' mesh has 225 wavevectors, and a listed mode's share of the heat is that of all its equivalent wavevectors together. The modes nearest Γ also stand for the longer waves that the mesh misses, so their shares, and those of the lowest frequencies, depend on the mesh.", "Tunnelling between branches is in the conductivity, and is left out of the shares of the heat and of the medians.", "The 4f levels of Er, which scatter phonons and hold heat in a real crystal, are left out.", "An element's sites are numbered in the order in which the structure lists them.", "Wavevectors q are in the reciprocal axes of the conventional cell.", "Our tests of these vibrations against measurement had no crystal with a partly filled 4f shell in the core.", "The remaining notes are on the crystal's structure and ground state.", "Er is calculated as trivalent, with its 4f electrons held in the core, so their moment and levels are left out. Its PAW file is pslibrary's, regenerated with an added f projector that was set by agreement with VASP.", "The gap in r²SCAN is usually too narrow, but the 4f levels that are left out, above all Pr's and Tb's, can really lie inside a wide gap, and make the real one narrower still."], "values": {"conductivity_W_per_m_K": 4.5, "conductivity_by_axis_W_per_m_K": {"a": 4.0, "b": 4.0, "c": 5.5}, "isotopically_pure_conductivity_W_per_m_K": 4.5, "conductivity_in_100_nm_grains_W_per_m_K": 2.7, "frequency_below_which_heat_is_carried_in_100_nm_grains_cm-1": {"50%": 64, "90%": 325}, "percent_of_heat_by_the_lowest_three_branches_in_100_nm_grains": 64, "lattice_thermal_diffusivity_mm2_per_s": 1.7, "isochoric_heat_capacity_MJ_per_m3_K": 2.65, "heat_carriers": {"median_free_path_nm": 72, "median_speed_km_per_s": 3.3, "median_lifetime_ps": 19, "percent_of_heat_capacity_that_carries_half_the_heat": 0.27}, "frequency_below_which_heat_is_carried_cm-1": {"50%": 50, "90%": 176}, "percent_of_heat_by_frequency_cm-1": {"0 to 50": 37, "50 to 100": 47, "100 to 150": 5, "150 to 200": 2, "200 to 250": 2, "250 to 300": 1, "300 to 350": 1, "over 350": 5}, "percent_of_heat_by_branch": {"1": 17, "2": 37, "3": 25, "4": 3, "5": 0, "6": 1, "7 to 72": 16}, "modes_that_carry_the_most_heat": [{"branch": 3, "at": "q = (0, 0, 1/9)", "equivalent_wavevectors": 2, "frequency_cm-1": 51, "speed_km_per_s": 6.3, "lifetime_ps": 72, "percent_of_heat": 16.2}, {"branch": 2, "at": "q = (1/5, 0, 1/9)", "equivalent_wavevectors": 8, "frequency_cm-1": 44, "speed_km_per_s": 3.4, "lifetime_ps": 49, "percent_of_heat": 13.0}, {"branch": 2, "at": "q = (1/5, 0, 0)", "equivalent_wavevectors": 4, "frequency_cm-1": 35, "speed_km_per_s": 3.6, "lifetime_ps": 43, "percent_of_heat": 8.0}, {"branch": 3, "at": "q = (1/5, 0, 0)", "equivalent_wavevectors": 4, "frequency_cm-1": 56, "speed_km_per_s": 5.3, "lifetime_ps": 16, "percent_of_heat": 6.4}, {"branch": 2, "at": "q = (1/5, 1/5, 1/9)", "equivalent_wavevectors": 8, "frequency_cm-1": 54, "speed_km_per_s": 3.3, "lifetime_ps": 24, "percent_of_heat": 5.4}, {"branch": 1, "at": "q = (1/5, 0, 1/9)", "equivalent_wavevectors": 8, "frequency_cm-1": 42, "speed_km_per_s": 3.3, "lifetime_ps": 20, "percent_of_heat": 5.0}, {"branch": 1, "at": "q = (1/5, 0, 0)", "equivalent_wavevectors": 4, "frequency_cm-1": 29, "speed_km_per_s": 3.1, "lifetime_ps": 18, "percent_of_heat": 2.4}, {"branch": 4, "at": "q = (1/5, 1/5, 0)", "equivalent_wavevectors": 4, "frequency_cm-1": 81, "speed_km_per_s": 4.8, "lifetime_ps": 7.9, "percent_of_heat": 2.1}], "heat_capacity_weighted_anharmonic_linewidth_percent_of_frequency": 2.5, "cubic_forces_at_classical_thermal_displacements_percent_of_harmonic": 15, "four_phonon_percent_of_heat_carrying_phonons_scattering": 8, "tunnelling_percent_of_conductivity": 11}, "structure": {"cell": {"a": 7.332, "c": 4.75}, "sites": [["Er", "4e", 0.1578, 0.6578, 0.4939], ["Be", "4e", 0.3643, 0.8643, 0.0498], ["Ge", "2a", 0, 0, 0], ["O", "2c", 0, 0.5, 0.8104], ["O", "4e", 0.3577, 0.8577, 0.7177], ["O", "8f", 0.0822, 0.1706, 0.78]], "relaxed_in": "r²SCAN", "starting_structure": "a measured one from the Crystallography Open Database"}, "ground_state": {"method": "r²SCAN", "program": "our DFT code", "energy_above_hull_meV_per_atom": 0, "magnetic_order_without_4f_moments": "none"}, "notes_on_the_results": {"notes": ["The conductivity would be 9% higher without four-phonon scattering, and unchanged in the relaxation-time approximation.", "Our own correction for the longest sound waves, which phono3py's mesh samples poorly, gives 21% of the conductivity.", "The grains' walls are taken to scatter every phonon. The conductivity in grains includes 0.48 W/(m K) of tunnelling, which was calculated again with the walls' scattering added to the modes' widths.", "Tunnelling isn't calculated again for the mean values without four-phonon scattering and with one isotope of each element, but is held at 0.48 W/(m K).", "By the fitted force constants, the lowest optical mode at Γ is 86 cm⁻¹, moving the atoms mostly along c, with 83% of its kinetic energy on Er and 12% on O; and the lowest mode of the waves that double the cell, at X, is 63 cm⁻¹, moving the atoms mostly along c, with 70% of its kinetic energy on Er and 18% on O (11% on O3). A mode can be low because its atoms are heavy, so these shares needn't show which atom is held most loosely.", "A separate calculation of its harmonic spectrum, by frozen waves, found no imaginary mode at its own wavevectors."]}, "run_times": {"this_property": ["Drawing of randomly displaced supercells: 2 s on 4 vCPUs (AMD EPYC).", "Our DFT code, r²SCAN single point, 58 runs: from 9 s (96 atoms, 4 k-points) to 26 s (120 atoms, 2×2×2 k-mesh) on 16 vCPUs, summing to 15 min.", "Our DFT code, r²SCAN single point, 4 runs (72 atoms, 4 k-points): 22 to 23 s each on 4 vCPUs (AMD EPYC), summing to 91 s.", "Our DFT code, r²SCAN DFPT permittivity and Born charges with their ground state (24 atoms, 48 k-points): 78 s on 16 vCPUs (AMD EPYC).", "phono3py and FourPhonon, phonon Boltzmann transport with three-phonon scattering and randomly sampled four-phonon processes, after a fit of force constants to given forces (24 atoms, 225 three-phonon q-points): 5.4 min on 16 vCPUs (AMD EPYC).", "Together these used 6.0 vCPU-hours."]}}